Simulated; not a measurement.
{"formula": "YRuBN", "space_group": "P4/nmm", "property": "plasma frequency and Fermi velocity", "method": {"name": "r²SCAN", "program": "The DFT code and BoltzTraP2 26.3.1", "known_error": "In our tests on 28 metals, its plasma frequencies missed the measured ones by 13% in the median and were mostly too high, most of all in the magnets Fe and FeSn, at 1.7 and 2.6 times the measured."}, "notes": ["BoltzTraP2 interpolated the bands from 195 irreducible k-points. The sums over the Fermi surface are at 300 K, without spin–orbit coupling. The plasma frequency is Drude's, unscreened. All electrons are taken to have one mean free path λ, which isn't calculated. Correlations that make electrons heavier are left out."], "structure": {"origin_choice": 2, "cell": {"a": 3.61, "c": 7.735}, "sites": [["Y", "2c", 0.25, 0.25, 0.3393], ["Ru", "2a", 0.75, 0.25, 0], ["B", "2c", 0.25, 0.25, 0.8306], ["N", "2c", 0.25, 0.25, 0.6386]], "relaxed_in": "r²SCAN", "starting_structure": "a calculated one from the Alexandria database"}, "values": {"plasma_frequency_eV": 4.87, "rms_fermi_velocity_1e5_m_per_s": 5.96, "resistivity_times_mean_free_path_1e-16_ohm_m2": 12.9, "lowest_plasma_frequency_eV": 2.24, "highest_plasma_frequency_eV": 5.76, "resistivity_times_mean_free_path_along_best_axis_1e-16_ohm_m2": 9.3, "resistivity_times_mean_free_path_along_worst_axis_1e-16_ohm_m2": 56.0}, "ground_state": {"method": "r²SCAN", "program": "dft", "energy_above_hull_meV_per_atom": 47, "magnetic_order": "none"}, "notes_on_the_results": {"notes": ["The plasma frequency is 5.76 eV in the ab plane and 2.24 along c, with a root mean square of 4.87. On their own k-mesh, these sums have 0.32 states per eV and atom at the Fermi level.", "The resistivity times λ is 9.30 × 10⁻¹⁶ Ω m² in the ab plane and 56.0 along c, with a harmonic mean of 12.9."]}, "run_times": {"this_property": ["r²SCAN single point with band energies, 2 runs (8 atoms, 432 k-points): 12 s (bands at 84 k-points) and 16 s (bands at 195 k-points) on 4 vCPUs (AMD EPYC).", "r²SCAN single point with band energies (8 atoms, 432 k-points, bands at 320 k-points): 8 s on 16 vCPUs (AMD EPYC).", "BoltzTraP2, band interpolation and Boltzmann transport, 2 runs (8 atoms, 6 bands): 7 s (84 irreducible k-points) and 7 s (195 irreducible k-points) on 4 vCPUs (AMD EPYC).", "Together these used 4.9 vCPU-minutes."]}}